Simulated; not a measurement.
{"formula": "MoNi5Pt6", "space_group": "Cmmm", "property": "magnetic ground state among collinear orders", "method": {"name": "r²SCAN", "program": "dft", "known_error": "On metals of V to Ni other than oxides and halides in our tests, it told rightly whether a magnet has a net moment or is an antiferromagnet in 82 of 96, made strong magnets' net moments 14% too large on average, and gave moments to 13 of 22 that have no magnetic order. Its competing phases and elements may have used any of our builds. Put on one zero, their energies agreed within 0.13 meV per atom in nine of ten, but about one magnetic run in fifty ended in another state."}, "notes": ["The moments are spins alone, and a site's is that within a sphere whose radius is about 0.4 of its atom's shortest bond.", "A label such as Ni1 counts that element's sites, in the structure's order.", "The values with spin–orbit coupling rest on a further run, with no atom moved and the spins started along c. All the others leave it out.", "Moments that are too large can reverse the polarisation's sign, as they do in iron.", "In our tests r²SCAN made most magnetic metals' net moments too large, a few by over half. A weak moment can be several times too large, and even a large one may not be real."], "caution": "Some of these results are doubtful; see the notes after them.", "values": {"magnetic_order": "ferromagnetic", "kind_of_order_is_decided_in_this_method": true, "net_moment_μB_per_formula_unit": 4.15, "magnetisation_T": 0.3, "site_moments_μB": {"Mo": -0.2, "Ni1": 0.86, "Ni2": 0.47, "Ni3": 0.91, "Pt1": 0.15, "Pt2": 0.19}, "spin_polarisation_at_fermi_level_percent": -53, "with_spin_orbit": {"sizes_of_spin_moments_μB": {"Mo": 0.17, "Ni": {"from": 0.45, "to": 0.88}, "Pt": 0.17}, "net_spin_moment_μB_per_formula_unit": 3.99}, "without_it_on_the_same_k_points": {"sizes_of_spin_moments_μB": {"Mo": 0.19, "Ni": {"from": 0.5, "to": 0.91}, "Pt": 0.18}, "net_spin_moment_μB_per_formula_unit": 4.23}, "list_of_orders": [{"order": "parallel spins", "energy_meV_per_magnetic_atom": 0}, {"order": "spins opposed in none of the Ni1–Ni3 pairs at 2.67 Å, none of the Ni3–Ni3 pairs at 2.77 Å and all of the Ni1–Ni1 pairs at 7.36 Å (0.9 μB on only 3/5 of the Ni)", "energy_meV_per_magnetic_atom": 10.2}, {"order": "spins opposed in all of the Ni1–Ni3 pairs at 2.67 Å, none of the Ni3–Ni3 pairs at 2.77 Å, none of the Ni2–Ni3 pairs at 3.68 Å and none of the Ni1–Ni1 pairs at 7.36 Å", "energy_meV_per_magnetic_atom": 12.6}]}, "structure": {"cell": {"a": 3.821, "b": 11.468, "c": 7.358}, "sites": [["Mo", "2a", 0, 0, 0], ["Ni", "2d", 0, 0, 0.5], ["Ni", "4i", 0, 0.3372, 0], ["Ni", "4j", 0, 0.3377, 0.5], ["Pt", "4l", 0, 0.5, 0.2489], ["Pt", "8n", 0, 0.168, 0.2532]], "relaxed_in": "r²SCAN", "starting_structure": "a calculated one from the Open Quantum Materials Database"}, "ground_state": {"method": "r²SCAN", "program": "dft", "energy_above_hull_meV_per_atom": 13}, "notes_on_the_results": {"notes": ["By their coarse meshes of k-points, the list's energies can be several meV off.", "The polarisation is averaged over about 0.1 eV, and is negative since it favours the minority spin.", "This is the lowest state found from 26 collinear starts. The list's distances and energies, per Ni, are from rougher runs with fewer k-points, on the structure relaxed from parallel spins. With the full k-points, and relaxed only where that promised a gain, the best other state lies 9.0 meV per Ni higher. The list leaves out further states, from +19.6 up."]}}